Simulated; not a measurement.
{"formula": "C22H12S4", "space_group": "C2/c", "property": "orbital make-up of the electronic states", "method": {"name": "r²SCAN+rVV10, with Löwdin's projections of the states", "program": "our DFT code", "known_error": "In our tests on 61 crystals, our DFT code and VASP agreed within 0.05 eV on a centre and 1 point on a share nine times in ten, but another choice of orbitals often changes a share by 10 to 60% of itself, and typically moves a centre by 0.1 eV, or by 0.3 for an early metal's d and 0.7 for a metal's p."}, "notes": ["Our DFT code projects the states on free atoms' orbitals, made orthogonal by Löwdin's method, and our own script averages over energy, so counts and shares are approximate.", "A shell's centre is the mean energy of the middle 80% of its filled states, over all its element's atoms, and its marks are the means around their 10% and 90% points. Its count includes its share of the bonds, so a formally empty shell has one too.", "Energies are from the valence-band top, and states are counted down to −12 eV, or −17 for C 2p and S 3p. A shell may have gaps between its marks, so its centre is a mean and needn't be a level. Weight in a distant band can pull a mark far out, and the centre too.", "The shares of the highest filled and the lowest empty state are means over any states that are degenerate with them. Those within 0.3 eV can differ, since a flatter band nearby can outweigh that state.", "The rest of the states lies in shells that aren't named, such as most elements' outer s, or in no orbital, as between the atoms."], "caution": "The crystal's structure or ground state is in some doubt; see the notes after the results.", "structure": {"cell": {"a": 37.851, "b": 5.803, "c": 7.743, "beta": 93.39}, "sites": [["C", "8f", 0.0062, 0.1011, 0.0337], ["C", "8f", 0.0425, 0.1614, 0.0663], ["C", "8f", 0.0556, 0.3626, 0.1428], ["C", "8f", 0.0928, 0.3609, 0.1615], ["C", "8f", 0.1082, 0.162, 0.1001], ["C", "8f", 0.1459, 0.1644, 0.1122], ["C", "8f", 0.1582, 0.373, 0.1907], ["C", "8f", 0.1707, 0.0055, 0.057], ["C", "8f", 0.1942, 0.4194, 0.2183], ["C", "8f", 0.2065, 0.0539, 0.0821], ["C", "8f", 0.2182, 0.2584, 0.1631], ["H", "8f", 0.0126, 0.2322, 0.4306], ["H", "8f", 0.0388, 0.5006, 0.1845], ["H", "8f", 0.1619, 0.153, 0.4942], ["H", "8f", 0.203, 0.4216, 0.7808], ["H", "8f", 0.2256, 0.068, 0.5373], ["H", "8f", 0.2463, 0.2936, 0.1812], ["S", "8f", 0.0766, 0.0258, 0.5164], ["S", "8f", 0.124, 0.4445, 0.744]], "relaxed_in": "r²SCAN+rVV10", "starting_structure": "a measured one from the Crystallography Open Database"}, "values": {"filled_shells": {"C 2p": {"electrons_per_atom": 3.1, "centre_eV": null, "lower_mark_eV": null, "upper_mark_eV": -1.8}, "H 1s": {"electrons_per_atom": 0.7, "centre_eV": -6.64, "lower_mark_eV": -10.1, "upper_mark_eV": -4.0}, "S 3p": {"electrons_per_atom": 3.9, "centre_eV": -4.23, "lower_mark_eV": -8.7, "upper_mark_eV": -1.1}}, "shares_within_0.3_eV_of_the_valence_band_top_percent": {"C 2p": 92, "S 3p": 6, "the rest": 2}, "shares_within_0.3_eV_of_the_conduction_band_bottom_percent": {"C 2p": 83, "S 3p": 13, "the rest": 4}, "shares_of_the_highest_filled_state_percent": {"C 2p": 96, "S 3p": 3, "the rest": 1}, "shares_of_the_lowest_empty_state_percent": {"C 2p": 83, "S 3p": 13, "the rest": 4}}, "ground_state": {"method": "r²SCAN+rVV10", "program": "our DFT code", "energy_above_hull_meV_per_atom": 182, "magnetic_order": "none"}, "notes_on_the_results": {"notes": ["Part of C 2p lies far down, among the s bands, which pull its lower mark down to −12.5 eV, and can pull its centre too, which comes out at −6.11 eV, so neither is given as a value.", "The remaining notes are on the crystal's structure and ground state.", "In our tests on crystals of molecules, so narrow a gap in r²SCAN+rVV10 was typically 25 to 40% narrower than HSE06's, which may itself be too narrow."]}, "run_times": {"this_property": ["Our DFT code, r²SCAN+rVV10 single point with density of states (76 atoms, 100 k-points, 700-point k-mesh for the density of states): 7.3 min on 16 vCPUs (AMD EPYC)."]}}